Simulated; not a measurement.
{"formula": "Ba6Os2ON6", "space_group": "R-3", "property": "surface energy and work function", "of": {"face": "(0 1 -1 2)", "termination": "half a plane of O, with 2 Ba at 0.41 Å beneath it as cut"}, "method": {"name": "r²SCAN on a slab", "program": "dft", "known_error": "In our r²SCAN tests on four faces of Fe and Ni, work functions were 0.25 to 1.0 eV too low, and Fe's mean surface energy matched measurement; other magnets' are untested."}, "notes": ["The slab was started in the crystal's magnetic order, and no other was tried at the face.", "The surface stress is rough: in our test on one face of a metal, it went from 0.8 to 1.9 N/m with the mesh and the thickness.", "The moments are sizes, for each element's outermost atoms, however deep those lie. Each is within a sphere whose radius is about 0.4 of its atom's shortest bond, so a change in that bond at the face changes the value by that alone.", "The cut leaves half of one plane on each side, and a face that ends in a whole plane can have very different values.", "The cut breaks 13.3 Ba–N (2.82 to 3.04 Å) and 5.0 Ba–O (2.69 to 2.74 Å) bonds per nm², for the two new faces together.", "The slab is bare and stoichiometric. A learned potential (PET-OMat) chose its cut and starting positions, from which r²SCAN relaxed it. A reconstruction may have been missed, and no other thickness was tried.", "The values leave out spin–orbit coupling.", "The remaining notes are on the crystal's structure and ground state.", "The magnetic orders were compared without spin–orbit coupling, which is strong on Os, and can change which is lowest.", "r²SCAN can give a metal moments that are too large, or that the real one lacks, and can choose the wrong order."], "caution": "The crystal's structure or ground state is in some doubt; see the notes after the results.", "structure": {"cell": {"a": 8.087, "c": 17.32}, "sites": [["Ba", "18f", 0.0146, 0.4317, 0.7482], ["Os", "6c", 0, 0, 0.2492], ["O", "3a", 0, 0, 0], ["N", "18f", 0.0061, 0.2277, 0.2486]], "relaxed_in": "r²SCAN", "starting_structure": "a calculated one from the Materials Project", "slab": {"atoms": 60, "thickness_A": 10.9, "surface_cell": {"a": 8.09, "b": 14.83, "gamma": 89.7}}}, "values": {"surface_energy_J_per_m2": 0.72, "work_function_eV": 2.23, "tensile_surface_stress_averaged_over_directions_N_per_m": -0.9, "outer_atoms_move_out_from_slab_middle_A": {"O": -0.16}, "moment_within_spheres_of_topmost_atoms_μB": {"Os": 0.18}, "their_moment_within_spheres_in_the_crystal_μB": {"Os": 0.37}}, "ground_state": {"method": "r²SCAN", "program": "dft", "energy_above_hull_meV_per_atom": 0, "magnetic_order": "ferromagnetic", "kind_of_order_is_decided_in_this_method": false}, "notes_on_the_results": {"notes": ["Another cut of this face gives 0.69 J/m², as the mean of its two sides.", "Another cut of this face gives 0.65 J/m², as the mean of its two sides.", "The remaining notes are on the crystal's structure and ground state.", "The magnetic order is undecided, since the lowest states are too close to rank with confidence.", "A distortion to a lower symmetry strains the crystal by up to 0.6% and shifts atoms by up to 0.04 Å, which is averaged out in the structure that is given."]}, "run_times": {"this_property": ["The learned potential PET-OMat, first guess at the structure, which DFT may not use (15 atoms): 10 s on 4 vCPUs (Intel Xeon).", "The learned potential PET-OMat, screening and relaxations of candidate slabs, 4 runs: from 59 s (at most 96 atoms, 1 face) to 4.7 min (at most 96 atoms, 14 faces) on 16 vCPUs, summing to 9.5 min.", "r²SCAN relaxation in a fixed cell, 7 runs (spin-polarised, cell with vacuum): from 2.1 min (30 atoms, 25 k-points, 8 steps) to 18 min (60 atoms, 15 k-points, 16 steps) on 16 vCPUs (AMD EPYC), summing to 47 min.", "r²SCAN single point, 9 runs (spin-polarised): from 95 s (30 atoms, 49 k-points, cell with vacuum) to 9.0 min (60 atoms, 28 k-points, cell with vacuum) on 16 vCPUs (AMD EPYC), summing to 30 min.", "Together these used 23 vCPU-hours.", "These runs were for 5 cuts of its faces together."]}}